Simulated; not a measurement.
{"formula": "Mg2(BO3)F", "space_group": "Pnma", "property": "surface energy and band edges", "of": {"face": "(2 1 0)", "termination": "O2F, with O at 0.13 Å beneath it as cut"}, "method": {"name": "r²SCAN on a slab, with HSE06 for the band edges that are marked so", "program": "dft", "known_error": "In our tests on ten faces, ionisation energies were on average 0.4 eV off in HSE06 and 0.8 in r²SCAN, and up to 1.1 and 1.7 too low (MgO), and seven faces' affinities 0.3 and 0.4 eV off on average, and up to 0.9 and 1.2; the surface energy is untested."}, "notes": ["The band edges are the crystal's own, and leave out the face's states in the gap.", "The cut breaks 11.4 Mg–O (2.00 to 2.13 Å) and 3.8 Mg–F (2.07 Å) bonds per nm², for the two new faces together.", "The slab is bare and stoichiometric. A learned potential (PET-OMat) chose its cut and starting positions, from which r²SCAN relaxed it, with its middle held. A reconstruction may have been missed.", "The remaining notes are on the crystal's structure and ground state.", "The gap in r²SCAN is typically 20 to 30% too narrow, by our tests."], "caution": "Some of these results are doubtful; see the notes after them.", "values": {"surface_energy_J_per_m2": 0.83, "ionisation_energy_eV": 6.45, "electron_affinity_eV": 1.05, "ionisation_energy_hse06_eV": 7.33, "electron_affinity_hse06_eV": 0.79, "gap_at_face_eV": 4.7, "filled_surface_states_above_valence_top_eV": 0.26, "empty_surface_states_below_conduction_bottom_eV": 0.45, "tensile_surface_stress_averaged_over_directions_N_per_m": 1.3, "outer_atoms_move_out_from_slab_middle_A": {"O": -0.07, "F": 0.01}}, "structure": {"cell": {"a": 9.328, "b": 3.091, "c": 9.41}, "sites": [["Mg", "4c", 0.1017, 0.25, 0.1813], ["Mg", "4c", 0.1345, 0.25, 0.57], ["B", "4c", 0.173, 0.25, 0.87], ["O", "4c", 0.0285, 0.25, 0.8571], ["O", "4c", 0.2387, 0.25, 0.0025], ["O", "4c", 0.2569, 0.25, 0.7483], ["F", "4c", 0.0081, 0.25, 0.39]], "relaxed_in": "r²SCAN", "starting_structure": "a measured one from the Crystallography Open Database", "slab": {"atoms": 168, "thickness_A": 15.5, "surface_cell": {"a": 9.41, "b": 11.19, "gamma": 90.0}}}, "ground_state": {"method": "r²SCAN", "program": "dft", "energy_above_hull_meV_per_atom": 4, "magnetic_order": "none"}, "notes_on_the_results": {"notes": ["The lowest of the face's empty states lies only 1.49 eV under the vacuum level, and so may reach well outside the face."]}, "run_times": {"this_property": ["The learned potential PET-OMat, first guess at the structure, which DFT may not use (28 atoms): 20 s on 4 vCPUs (AMD EPYC).", "The learned potential PET-OMat, screening and relaxations of candidate slabs, 4 runs: from 4.8 min (at most 128 atoms, 1 face) to 17 min (at most 128 atoms, 14 faces) on 16 vCPUs, summing to 34 min.", "r²SCAN relaxation in a fixed cell, 10 runs (4 k-points, cell with vacuum): from 29 s (112 atoms, 6 steps) to 74 s (168 atoms, 5 steps) on 16 vCPUs (AMD EPYC), summing to 8.7 min.", "r²SCAN single point, 15 runs (cell with vacuum): from 14 s (112 atoms, 4 k-points) to 79 s (168 atoms, 9 k-points) on 16 vCPUs, summing to 11 min.", "r²SCAN single point, 3 runs (28 atoms): from 12 s (60 k-points) to 22 s (81 k-points) on 4 vCPUs, summing to 56 s.", "r²SCAN single point with band energies, 5 runs (168 atoms, cell with vacuum): from 1.9 min (6 k-points, bands at 12 k-points) to 2.8 min (9 k-points, bands at 12 k-points) on 16 vCPUs (AMD EPYC), summing to 11 min.", "r²SCAN single point with band energies, 2 runs (28 atoms, bands at 1 k-point): 10 s (24 k-points) and 10 s (32 k-points) on 4 vCPUs (AMD EPYC).", "HSE06 single point with band energies (28 atoms, 24 k-points, bands at 2 k-points): 15 s on 16 vCPUs (AMD EPYC).", "HSE06 single point, 5 runs (112 atoms, 4 k-points, cell with vacuum): 2.7 to 2.9 min each on 16 vCPUs (AMD EPYC), summing to 14 min.", "Together these used 21 vCPU-hours.", "These runs were for 5 cuts of its faces together."]}}